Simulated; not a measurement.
{"formula": "Y3FeCo6Ni2", "space_group": "R-3m", "property": "magnetic moments under pressure", "method": {"name": "r²SCAN, from cells of slightly less and more volume with the shape and atoms relaxed, at 0 K", "program": "dft", "known_error": "In our tests of r²SCAN on three strongly magnetic metals, the net moment's fall with pressure was within 12% of the measured one in two of them, but three times too small in YFe₂, and in 29 crystals whose d ln m/d ln V was 1 or more, another meta-GGA found no magnetic order in half, and typically differed by a factor of two in the rest."}, "notes": ["The remaining notes are on the crystal's structure and ground state.", "r²SCAN puts the magnetic metals Cr, Fe and Co too low in energy beside many of their compounds, so one that has been made can seem unstable, most of all where that element is among its competing phases.", "r²SCAN can give a metal moments that are too large, or that the real one lacks, and can choose the wrong order."], "structure": {"cell": {"a": 4.984, "c": 24.441}, "sites": [["Y", "3a", 0, 0, 0], ["Y", "6c", 0, 0, 0.1391], ["Fe", "3b", 0, 0, 0.5], ["Co", "18h", 0.1673, 0.8327, 0.2519], ["Ni", "6c", 0, 0, 0.3325]], "relaxed_in": "r²SCAN", "starting_structure": "a calculated one from the Open Quantum Materials Database"}, "values": {"log_moment_slope_with_log_volume": 0.93, "hydrostatic_bulk_modulus_GPa": 128}, "ground_state": {"method": "r²SCAN", "program": "dft", "energy_above_hull_meV_per_atom": 88, "magnetic_order": "ferromagnetic"}, "notes_on_the_results": {"notes": ["With 2% less and more volume (steps of 0.02 in ln V), and the shape and atoms relaxed, in the same magnetic order, the pressure changes by +2.67 and −2.43 GPa, which is a bulk modulus of 128 GPa. Each 1% of volume changes a by 0.32% and c by 0.35%.", "The integral of the spin density's size, which is 1.46 μB per atom, changes by −1.90% when squeezed and by +1.82% when stretched, so d ln m/d ln V is 0.93. The net moment changes by −0.190 and +0.180 μB per formula unit."]}, "run_times": {"this_property": ["r²SCAN relaxation in a fixed cell, 5 runs (12 atoms, 500 k-points, spin-polarised): from 20 s to 35 s (both of those: 4 steps) on 16 vCPUs, summing to 2.4 min."]}}